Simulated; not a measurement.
{"formula": "HoMnO3", "space_group": "P6_3cm", "property": "relaxed structure and ground state", "method": {"name": "RPBE", "program": "our DFT code", "in_general": "The crystal is relaxed with density functional theory in our DFT code, a plane-wave PAW code, using RPBE, a GGA functional, with spin. DFT starts from a learned potential's guess (PET-MAD or PET-OMat) where that lies near the starting structure, and from the starting structure too where the guess goes far. A few collinear magnetic orders are tried wherever a moment survives, and the relaxation keeps the starting symmetry unless such an order lowers it. All this is at 0 K, for perfectly ordered crystals, without zero-point energy, spin–orbit coupling, a Hubbard U or long-range dispersion forces.", "caveats": ["Holding 4f in the core can leave false steps in formation energy against La and Lu, which keep it in the valence. We haven't measured them in RPBE. A frozen 4f shell overstates the lanthanides' contraction. In our r²SCAN tests against measured cells, insulators' volumes were typically 2% too large with Pr or Nd and 1 to 2% too small with Dy to Tm, against 0.5% too large with Y, La or Lu.", "Our PAW files hold the 4f electrons of Ho in the core, as those of a trivalent ion, so its 4f moments and levels are left out unless a method treats that shell by name."]}, "notes": ["Ho is calculated as trivalent, with its 4f electrons held in the core, so their moment and levels are left out. Its PAW file is pslibrary's, regenerated by Quantum ESPRESSO 7.5's atomic code with an added f projector that was set by agreement with VASP.", "Holding 4f in the core can leave false steps in formation energy against La and Lu, which keep it in the valence. We haven't measured them in RPBE. A frozen 4f shell overstates the lanthanides' contraction. In our r²SCAN tests against measured cells, insulators' volumes were typically 2% too large with Pr or Nd and 1 to 2% too small with Dy to Tm, against 0.5% too large with Y, La or Lu."], "structure": {"cell": {"a": 6.197, "c": 11.555}, "sites": [["Ho", "2a", 0, 0, 0], ["Ho", "4b", "1/3", "2/3", 0.0467], ["Mn", "6c", 0.3339, 0, 0.2767], ["O", "2a", 0, 0, 0.3003], ["O", "4b", "1/3", "2/3", 0.2566], ["O", "6c", 0.3067, 0, 0.113], ["O", "6c", 0.3596, 0, 0.4398]], "relaxed_in": "RPBE", "starting_structure": "a measured one from the Crystallography Open Database", "before_relaxation": {"space_group": "P6_3cm", "cell": {"a": 6.141, "c": 11.412}, "sites": [["Ho", "2a", 0, 0, 0], ["Ho", "4b", "1/3", "2/3", 0.0425], ["Mn", "6c", 0.3224, 0, 0.2731], ["O", "2a", 0, 0, 0.2968], ["O", "4b", "1/3", "2/3", 0.2561], ["O", "6c", 0.3054, 0, 0.1131], ["O", "6c", 0.3567, 0, 0.4405]]}}, "values": {"volume_Å3_per_atom": 12.81, "density_g_per_cm3": 6.95, "formation_energy_eV_per_atom": -2.546, "band_gap_eV": 0.61, "least_direct_gap_eV": 0.61, "magnetic_order_without_4f_moments": "ferrimagnetic", "net_spin_moment_without_4f_moments_μB_per_formula_unit": 1.33, "largest_atomic_spin_moment_without_4f_moments_μB": 3.11}, "measured": ["Measured at an unlisted temperature: a = 6.141 Å and c = 11.412 Å (Muñoz et al., Chemistry of Materials 13, 1497, 2001; COD 4002323). The relaxed volume is 3.1% larger. In the measured cell, the relaxed fractional coordinates put every atom within 0.08 Å of its measured place."], "notes_on_the_results": {"notes": ["Relaxed HoMnO₃: space group P6_3cm, 30 atoms in the primitive cell, 12.81 Å³ per atom, 6.95 g/cm³", "Neighbours: Ho1 and Ho2 have 7 O at 2.29 to 2.42 Å. Mn has 5 O at 1.89 to 2.09 Å [MnO₅ trigonal bipyramid]. O1 and O2 have 3 Mn at 2.08 to 2.09 Å and 1 Ho at 2.31 to 2.42 Å. O3 and O4 have 1 Mn at 1.89 to 1.90 Å and 3 Ho at 2.29 to 2.34 Å. The shortest Ho–Mn distance is 3.31 Å, Mn–Mn 3.57 Å and Ho–Ho 3.58 Å.", "Formation energy: −2.546 eV per atom, from hcp Ho (space group P6_3/mmc), α-Mn (space group I-43m, taken as ferrimagnetic, unlike the real metal) and O₂ molecules.", "Magnetism: undecided, since the lowest states are too close to rank with confidence. One has opposed spins and no net moment, and the results here are for another, which is ferrimagnetic, with a net moment of 1.33 μB per formula unit (μ₀M = 0.243 T). Spins are opposed in 2/3 of the Mn–Mn pairs at 3.58 Å. The moments within atomic spheres, whose radii are about 0.4 of each atom's shortest bond and so grow with it, are Mn 3.11 and −3.02 μB. Ho's 4f moment is left out, since its 4f electrons are held in the core.", "This is the lowest state found from 13 collinear starts. On the structure relaxed from parallel spins, rougher runs with fewer k-points give the states these energies in meV per Mn, by the share of Mn–Mn pairs that are opposed: this order (2/3 at 3.60 Å and 4/9 at 6.13 Å), −38; 2/3 at 3.60 Å and 5/9 at 6.13 Å, −38; 2/3 at 3.60 Å and 2/3 at 6.13 Å, −35; 4/9 at 3.60 Å and 2/9 at 6.13 Å, −21; parallel, 0. With each relaxed and with the full k-points, this state lies 41 meV per Mn below parallel spins. The list leaves out further states, from −20 up. In the list, the state at 0 is a metal.", "Band gap (RPBE): 0.61 eV, direct, at Γ. Both edges belong to the majority spin. The valence bands are as high at a point near k = (0.17, 0, 0), to within 0.01 eV. Here k is in the reciprocal axes of the conventional cell."], "on_the_method": {"caveats": ["Its ground state is ferrimagnetic by opposed spins, unequal in size or number, on sites that are all alike in the starting structure."]}}, "run_times": {"this_calculation": ["The learned potential PET-OMat, first guess at the structure, which DFT may not use (30 atoms): 8 s on 4 vCPUs (AMD EPYC).", "Our DFT code, RPBE single point, 5 runs (30 atoms, spin-polarised): from 32 s (75 k-points, light settings) to 50 s (100 k-points, light settings) on 4 vCPUs (AMD EPYC), summing to 3.4 min.", "Our DFT code, RPBE single point, 16 runs (spin-polarised): from 18 s (30 atoms, 75 k-points, light settings) to 3.2 min (60 atoms, 54 k-points, light settings) on 16 vCPUs, summing to 21 min.", "Our DFT code, RPBE relaxation, 4 runs (spin-polarised): from 97 s (30 atoms, 75 k-points, 6 steps) to 7.6 min (60 atoms, 24 k-points, 10 steps) on 16 vCPUs, summing to 19 min.", "Our DFT code, RPBE single point with band energies, 2 runs (30 atoms, 144 k-points, spin-polarised): 1.8 min (bands at 77 k-points) and 2.2 min (bands at 12 k-points) on 16 vCPUs.", "Together these used 12 vCPU-hours."]}}